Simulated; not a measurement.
{"formula": "LaCu2Sb2O4Se2", "space_group": "I4/mmm", "property": "orbital make-up of the electronic states", "method": {"name": "r²SCAN+rVV10, with Löwdin's projections of the states", "program": "our DFT code", "known_error": "In our tests on 61 crystals, our DFT code and VASP agreed within 0.05 eV on a centre and 1 point on a share nine times in ten, but another choice of orbitals often changes a share by 10 to 60% of itself, and typically moves a centre by 0.1 eV, or by 0.3 for an early metal's d and 0.7 for a metal's p."}, "notes": ["Our DFT code projects the states on free atoms' orbitals, made orthogonal by Löwdin's method, and our own script averages over energy, so counts and shares are approximate.", "A shell's centre is the mean energy of the middle 80% of its filled states, over all its element's atoms, and its marks are the means around their 10% and 90% points. Its count includes its share of the bonds, so a formally empty shell has one too.", "What a shell has below the lowest energy that is counted, as in the 2s bands of N, O and F, is left out, so its count can be short.", "Energies are from the Fermi level, and states are counted down to −12 eV, or −17 for Sb 5s. A shell may have gaps between its marks, so its centre is a mean and needn't be a level. Weight in a distant band can pull a mark far out, and the centre too.", "Densities of states are of both spins, and are converged to about 5%, except beside narrow peaks and in dips. Those at the Fermi level are averaged over about 0.1 eV, so beside a steep edge they take in its tail.", "The rest of the states lies in shells that aren't named, such as most elements' outer s, or in no orbital, as between the atoms. Most metals' empty p shells aren't projected on, so their neighbours' counts and shares take in part of that weight.", "The d shell of La is wide enough to take in part of the neighbours' states, so its weight in the filled states and at the Fermi level can be too high.", "The f shell of La is empty in the free atom, so its count is mixed in from other states, and its weight in the filled states and at the Fermi level depends much on the projection.", "These states are calculated without spin–orbit coupling, which would split Sb 5p and Se 4p."], "structure": {"cell": {"a": 3.844, "c": 24.714}, "sites": [["La", "2a", 0, 0, 0], ["Cu", "4d", 0, 0.5, 0.25], ["Sb", "4e", 0, 0, 0.3963], ["O", "8g", 0, 0.5, 0.0629], ["Se", "4e", 0, 0, 0.1891]], "relaxed_in": "r²SCAN+rVV10", "starting_structure": "a calculated one from the Open Quantum Materials Database"}, "values": {"filled_shells": {"La 5d": {"electrons_per_atom": 1.1, "centre_eV": -4.88, "lower_mark_eV": -7.1, "upper_mark_eV": -2.8}, "La 4f": {"electrons_per_atom": 0.2, "centre_eV": -3.59, "lower_mark_eV": -6.4, "upper_mark_eV": -2.3}, "Cu 3d": {"electrons_per_atom": 9.7, "centre_eV": -2.46, "lower_mark_eV": -4.0, "upper_mark_eV": -0.9}, "Sb 5s": {"electrons_per_atom": 1.7, "centre_eV": -7.85, "lower_mark_eV": -10.9, "upper_mark_eV": -2.2}, "Sb 5p": {"electrons_per_atom": 1.5, "centre_eV": -5.16, "lower_mark_eV": -6.7, "upper_mark_eV": -2.1}, "O 2p": {"electrons_per_atom": 4.9, "centre_eV": -4.43, "lower_mark_eV": -7.4, "upper_mark_eV": -2.7}, "Se 4p": {"electrons_per_atom": 4.8, "centre_eV": -3.26, "lower_mark_eV": -5.7, "upper_mark_eV": -0.5}}, "states_at_the_fermi_level_per_eV_per_atom": 0.2, "mean_states_per_eV_per_atom_in_ranges_from_the_fermi_level": {"−1.5 to 0 eV": 0.4, "−0.3 to 0 eV": 0.25, "0 to 0.3 eV": 0.27, "0 to 1.5 eV": 0.1}, "shares_at_the_fermi_level_percent": {"Se 4p": 49, "Cu 3d": 33, "Sb 5p": 6, "Sb 5s": 3, "O 2p": 3, "La 5d": 1, "the rest": 4}, "states_at_the_fermi_level_per_eV_per_atom_of_its_element": {"La 5d": 0.016, "La 4f": 0.003, "Cu 3d": 0.36, "Sb 5s": 0.033, "Sb 5p": 0.07, "O 2p": 0.015, "Se 4p": 0.54}}, "ground_state": {"method": "r²SCAN+rVV10", "program": "our DFT code", "energy_above_hull_meV_per_atom": 40, "magnetic_order": "none"}, "notes_on_the_results": {"notes": ["Within 1.5 eV of the Fermi level the density of states, per eV and atom and averaged over about 0.1 eV, is highest (0.62) at −0.55 eV. It stays above half of that from −1.28 to −0.23 eV. Within 1.5 eV of the Fermi level it is lowest (0.005) at +0.55 eV."]}, "run_times": {"this_property": ["Our DFT code, r²SCAN+rVV10 single point with density of states (11 atoms, 9×9×9 k-mesh, 17×17×17 k-mesh for the density of states): 36 s on 16 vCPUs (AMD EPYC)."]}}